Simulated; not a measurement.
{"formula": "CuCrO2", "space_group": "R-3m", "property": "the electronic and static permittivities, Born charges and optical vibrations at Γ", "method": {"name": "the dielectric response, starting from the crystal as relaxed in r²SCANh", "program": "our DFT code", "run_in": "r²SCAN, with HSE06's ε∞", "as_run": ["A magnet's response isn't set up here in r²SCANh, so the crystal was relaxed again in r²SCAN. Its cell is then the same size, and its gap on the k-mesh is 1.96 eV."], "in_general": "Perturbation theory gives the electronic permittivity and, except in most magnets, the Born charges. Where it can't take the ground state's functional, another stands in. Harmonic vibrations give the ions' part. Against measurements, r²SCAN's electronic permittivity was typically 5% off (HSE06's 2%), at worst 31% high or 66% low, and the top frequency 3%. Across 120 crystals, r²SCAN's static permittivity was typically 4% off below 20, and 21% above. Our DFT code gives the electrons' response and force constants. A repeat uses VASP. Our own scripts take slopes where runs give only forces or Berry phases, impose symmetry and sum rules, find the modes, and apply Gonze and Lee's formulas."}, "caution": "Some of these results are doubtful; see the notes after them.", "structure": {"cell": {"a": 2.964, "c": 17.059}, "sites": [["Cu", "3a", 0, 0, 0], ["Cr", "3b", 0, 0, 0.5], ["O", "6c", 0, 0, 0.1077]], "relaxed_in": "r²SCANh", "starting_structure": "a measured one from the Crystallography Open Database"}, "values": {"electronic_permittivity": "5.66 (in HSE06, on the structure from r²SCAN)", "static_permittivity": 8.6, "refractive_index": "2.38 (in HSE06, on the structure from r²SCAN)", "birefringence": "0.269 (in HSE06, on the structure from r²SCAN)", "lowest_optical_vibration_at_Γ_in_cm⁻¹": "144 (in r²SCAN)", "highest_vibration_at_Γ_without_the_longitudinal_shift_in_cm⁻¹": "700 (in r²SCAN)", "highest_vibration_at_Γ_with_the_longitudinal_shift_in_cm⁻¹": 769}, "notes_on_the_results": {"notes": ["A magnet's response isn't set up here in r²SCANh, so the crystal was relaxed again in r²SCAN. Its cell is then the same size, and its gap on the k-mesh is 1.96 eV.", "Our DFT code calculated the vibrations at Γ and the Born charges in r²SCAN, from the forces and the Berry phases with atoms moved, for the relaxed crystal, in its magnetic order and averaged over that order's domains. Perturbation theory here doesn't take that functional with spin, so the electronic permittivity is HSE06's, on the same structure. The field's k-mesh was a little too coarse. So the response is corrected by half of the change that PBEsol+U shows from that mesh to a converged one, since HSE06's electronic permittivity changed by about that share in our tests. Uncorrected, its mean is 5.56. In our tests HSE06's electronic permittivity was 5% below the measured one in MnO, and 7 to 25% below PBEsol+U's in four oxides.", "Electronic permittivity ε∞, with the ions held: 6.08 in the plane of a and b and 4.83 along c, with a mean of 5.66. Well below the gap and above the vibrations, the mean gives a refractive index of 2.380, and the birefringence is 0.269, with the lower index for a field along c.", "Born charges in e, as means over directions: Cu +0.88 (principal values +0.59, +0.59 and +1.47), Cr +3.13 (principal values +2.04, +3.67 and +3.67), O −2.01 (principal values −2.13, −2.13 and −1.75).", "Static permittivity, with the ions free and the cell held: 9.84 in the plane of a and b and 6.04 along c, with a mean of 8.58. Of the 2.91 that the ions add to the mean, 2.50 comes from the vibration at 502 cm⁻¹ (kinetic energy 68% O and 32% Cr) and 0.40 from that at 688 cm⁻¹ (78% O and 12% Cr). The polar vibrations' mean frequency, weighted by what each adds and taken over inverse squares, is 519 cm⁻¹.", "Optical vibrations at Γ, without the longitudinal shift, in cm⁻¹: 144* (×2), 379*, 455 (×2), 502* (×2), 688*, 700. Those marked * are infrared-active. The lowest one's kinetic energy is 56% Cu, 33% Cr and 11% O, and the highest one's 100% O. With the field that a long polar wave brings, the highest frequency in any direction is 769 cm⁻¹, and that vibration's kinetic energy is 78% O and 13% Cr.", "For comparison, the crystal was relaxed again and calculated wholly in PBEsol, with a U of 2.8 eV on Cr. Its volume there is 0.1% smaller. That gives a mean electronic permittivity of 7.63 and a static one of 10.3, with the lowest vibration at 144 cm⁻¹."], "on_the_method": {"caveats": ["Our DFT code calculated the vibrations at Γ and the Born charges in r²SCAN, from the forces and the Berry phases with atoms moved, for the relaxed crystal, in its magnetic order and averaged over that order's domains. Perturbation theory here doesn't take that functional with spin, so the electronic permittivity is HSE06's, on the same structure. The field's k-mesh was a little too coarse. So the response is corrected by half of the change that PBEsol+U shows from that mesh to a converged one, since HSE06's electronic permittivity changed by about that share in our tests. Uncorrected, its mean is 5.56. In our tests HSE06's electronic permittivity was 5% below the measured one in MnO, and 7 to 25% below PBEsol+U's in four oxides."]}}, "run_times": {"this_calculation": ["Our DFT code, r²SCAN single point (16 atoms, 60 k-points, spin-polarised): 22 s on 4 vCPUs (AMD EPYC).", "Our DFT code, r²SCAN single point (16 atoms, 240 k-points, spin-polarised): 17 s on 16 vCPUs (AMD EPYC).", "Our DFT code, r²SCAN relaxation (16 atoms, 60 k-points, spin-polarised, 5 steps): 27 s on 16 vCPUs (AMD EPYC).", "Our DFT code, r²SCAN single point with band energies, 2 runs (16 atoms, 240 k-points, spin-polarised): 29 s (bands at 127 k-points) and 65 s (bands at 72 k-points) on 16 vCPUs.", "Our DFT code, r²SCAN finite-difference Γ-point phonons with their ground state (16 atoms, 90 k-points, spin-polarised): 9.7 min on 16 vCPUs (AMD EPYC).", "Our DFT code, r²SCAN single point with Berry-phase polarisation, 13 runs (16 atoms, 150 k-points, spin-polarised): 32 s to 2.7 min each on 16 vCPUs, summing to 28 min.", "Our DFT code, HSE06 single point (16 atoms, 24 k-points, spin-polarised): 77 s on 16 vCPUs (AMD EPYC).", "Our DFT code, HSE06 DFPT permittivity and Born charges with their ground state (16 atoms, 24 k-points, spin-polarised): 24 min on 16 vCPUs (AMD EPYC).", "Our DFT code, PBEsol+U single point (16 atoms, 60 k-points, spin-polarised): 16 s on 4 vCPUs (AMD EPYC).", "Our DFT code, PBEsol+U single point, 2 runs (16 atoms, 240 k-points, spin-polarised): 15 s each on 16 vCPUs (AMD EPYC).", "Our DFT code, PBEsol+U single point with band energies, 6 runs (16 atoms, 240 k-points, spin-polarised): from 17 s (bands at 27 k-points) to 48 s (bands at 127 k-points) on 16 vCPUs, summing to 3.1 min.", "Our DFT code, PBEsol+U DFPT permittivity and Born charges with their ground state (16 atoms, 24 k-points, spin-polarised): 50 s on 16 vCPUs (AMD EPYC).", "Our DFT code, PBEsol+U DFPT permittivity and Born charges with their ground state (16 atoms, 90 k-points, 384-point k-mesh for the field's response in a reduced basis, spin-polarised): 3.2 min on 32 vCPUs (AMD EPYC).", "Our DFT code, PBEsol+U relaxation (16 atoms, 60 k-points, spin-polarised, 5 steps): 32 s on 16 vCPUs (AMD EPYC).", "Our DFT code, PBEsol+U DFPT Γ-point phonons, permittivity and Born charges with their ground state (16 atoms, 90 k-points, 384-point k-mesh for the field's response in a reduced basis, spin-polarised): 4.5 min on 32 vCPUs (AMD EPYC).", "Together these used 23 vCPU-hours."]}}